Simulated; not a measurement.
{"formula": "CsV2MoO8", "space_group": "P-1", "property": "effective masses", "method": {"name": "r²SCAN+U without spin–orbit coupling or phonons, as the bare bands' conductivity masses, averaged over each edge's carriers at 300 K", "program": "The DFT code and BoltzTraP2 26.3.1"}, "notes": ["A carrier's mass is the harmonic mean over directions.", "The distance to the next band is the least at one k-point, among the states within 0.1 eV of the edge.", "The moments are held in their order, which a real crystal may have lost at 300 K. Another order, even of nearly the same energy, can halve or double a heavy mass.", "Values are capped at 50 mₑ. A heavier mass is only rough, and the interpolation's noise can make it far too light.", "These masses can depend strongly on the U, and with the same U two codes differed by a quarter in one of our tests. Real carriers in such a crystal may hop as small polarons, which are left out.", "The remaining notes are on the crystal's structure and ground state.", "The gap in r²SCAN+U may be too narrow, but a U on Mo or W can also open a gap in a crystal that is really a metal.", "r²SCAN+U can choose the wrong magnetic order, or give one to a crystal that really has none.", "A U can give moments to a compound with one d electron that really has none, as it does the metal SrVO₃, and VO₂, whose ions really pair.", "With a U, an order of the d orbitals can distort a crystal far more than it really does."], "caution": "Some of these results are doubtful; see the notes after them.", "values": {"electron_mass_mₑ": 1.9, "electron_masses_by_direction_mₑ": {"at 8° from a": 0.76, "at 8° from the normal to the ac plane": 3.9, "normal to the ab plane": 40}, "electron_density_of_states_mass_mₑ": 3.1, "effective_density_of_conduction_states_at_300_K_per_cm3": 1.4e+20, "distance_to_the_next_conduction_band_of_its_spin_eV": 0.38, "hole_mass_mₑ": 4.3, "hole_masses_by_direction_mₑ": {"at 7° from b": 1.6, "at 7° from the normal to the bc plane": 12, "normal to the ab plane": "over 50"}, "hole_density_of_states_mass_mₑ": 9.3, "effective_density_of_valence_states_at_300_K_per_cm3": 7.1e+20, "distance_to_the_next_valence_band_of_its_spin_eV": 1.32}, "structure": {"cell": {"a": 5.395, "b": 5.426, "c": 8.459, "alpha": 86.92, "beta": 87.64, "gamma": 62.38}, "sites": [["Cs", "1a", 0, 0, 0], ["V", "2i", 0.3588, 0.3632, 0.3074], ["Mo", "1b", 0, 0, 0.5], ["O", "2i", 0.2001, 0.2124, 0.4282], ["O", "2i", 0.2183, 0.715, 0.3436], ["O", "2i", 0.2725, 0.8064, 0.6553], ["O", "2i", 0.314, 0.3332, 0.123]], "relaxed_in": "r²SCAN+U (U = 1 eV on V and 2.7 eV on Mo)", "starting_structure": "a calculated one from the Alexandria database"}, "ground_state": {"method": "r²SCAN+U", "program": "dft", "energy_above_hull_meV_per_atom": 19, "magnetic_order": "antiferromagnetic"}, "notes_on_the_results": {"notes": ["Holes: 1.62 mₑ at 7° from b, 11.6 at 7° from the normal to the bc plane and 1200 normal to the ab plane, with a harmonic mean of 4.26. Their density-of-states mass, with all bands and valleys, is 9.27 mₑ. At the edge's own wavevector, the next band of its spin lies 1.54 eV lower. Among the states within 0.1 eV of the edge, that vertical distance falls to about 1.32 eV.", "The magnetic cell is twice as large as the crystal's primitive cell. That folds the bands, so the next band can be the same one, brought from another wavevector.", "The remaining notes are on the crystal's structure and ground state.", "The crystal's relaxation began in space group P-3m1 with 12 atoms in the primitive cell, and didn't keep that symmetry."], "on_the_method": {"known_error": "We have no test on magnets or on bands as narrow as its holes', whose masses depend strongly on the functional and the U, and whose real carriers often hop as small polarons."}}, "run_times": {"this_property": ["r²SCAN+U single point with band energies, 6 runs (24 atoms, 90 k-points, spin-polarised): from 30 s (bands at 1 k-point) to 3.5 min (bands at 303 k-points) on 16 vCPUs (Intel Xeon), summing to 11 min.", "BoltzTraP2, band interpolation and Boltzmann transport (24 atoms, 6 bands, 601 irreducible k-points): 8 s on 4 vCPUs (AMD EPYC).", "Together these used 3.0 vCPU-hours."]}}